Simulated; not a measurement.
{"formula": "Th3SnC", "space_group": "Cmcm", "property": "optical response and colour of a metal", "method": {"name": "r²SCAN", "program": "dft", "known_error": "In our tests on 21 metals, its reflectance near 633 nm missed the measured one by 4 percentage points in the median, but by 19 to 28 in copper, TiN and AuAl₂, and in an earlier test by 38 in VN."}, "notes": ["The spectrum is that of independent particles, without local fields or spin–orbit coupling. The free electrons' damping isn't calculated, but taken as 0.1 eV. The transitions between bands are smeared by 0.1 eV, and their lifetimes, which would smooth peaks and dips, are left out.", "A reflectance is a flat surface's at normal incidence, and the colour is that of its mirror reflection in daylight. They and ε are means over polarisations. The film is free-standing and has that mean ε, and the sunlight is AM1.5G. The sphere is far smaller than the wavelength, and a value for a range is a mean over photon energy.", "The lowest plasmon is taken as the first energy at which ε₁ rises through zero with an ε₂ under 2, or under 5 if that zero is sharp. The strongest peak of energy loss can lie far higher. Over 8 eV ε₁ often grazes zero, so the plasmon can be many eV wide, and another zero could have counted. Its energy hasn't been tested against measurement."], "values": {"unscreened_plasma_energy_of_free_electrons_eV": 3.08, "least_unscreened_plasma_energy_over_polarisations_eV": 2.23, "polarisation_of_plasmon_and_onset": "along a", "lowest_plasmon_eV": 14.4, "interband_onset_eV": null, "reflectance_percent": {"450 nm": 50, "550 nm": 55, "633 nm": 58, "650 nm": 58}, "permittivity_at_633_nm": {"ε1": -2.8, "ε2": 22}, "interband_ε2": {"0.5 eV": 66, "0.75 eV": 56, "1 eV": 46, "1.25 eV": 29, "1.5 eV": 23, "2 eV": 21, "3 eV": 13, "5 eV": 6.6}, "plasmonic_quality_−ε1/ε2_at_633_nm": 0.13, "colour_CIELAB": {"L*": 79, "a*": 1, "b*": 5, "C*": 5}, "sunlight_absorbed_by_an_opaque_piece_percent": 41, "daylight_through_a_10_nm_film_percent": 25, "width_of_hyperbolic_range_eV": 0.0, "absorption_of_a_small_sphere_in_water_um2_per_um3": {"400 to 700 nm": 16, "700 to 1350 nm": 5.0}, "mean_interband_ε2_from_800_to_2500_nm": 43}, "structure": {"cell": {"a": 3.983, "b": 12.775, "c": 10.323}, "sites": [["Th", "4c", 0, 0.0454, 0.25], ["Th", "8f", 0, 0.3717, 0.0425], ["Sn", "4c", 0, 0.7517, 0.25], ["C", "4a", 0, 0, 0]], "relaxed_in": "r²SCAN", "starting_structure": "a calculated one from the Alexandria database"}, "ground_state": {"method": "r²SCAN", "program": "dft", "energy_above_hull_meV_per_atom": 30, "magnetic_order": "none"}, "notes_on_the_results": {"notes": ["The free electrons' plasma energy is 3.08 eV (4.0 along a, 2.7 along b and 2.2 along c). The plasmon is given for light polarised along a, where the crystal conducts best. That polarisation's ε₁ first rises through zero at 4.94 eV, but with an ε₂ of 5.5 that is too damped to count as a plasmon. The lowest zero that is sharp, or has little loss, is the plasmon at 14.40 eV.", "For light polarised along a, the ε₂ of the transitions between bands is already over 1 at 0.3 eV, the lowest energy that is looked at, so no onset is given. A clear window, in which it stays under 1 just above the plasmon, is looked for only where the plasmon lies under 5 eV.", "At 633 nm, by axis, ε is −6.3 + 20i along a, −3.7 + 21i along b and 1.6 + 24i along c. Depending on the polarisation, it reflects 60% along a, 58% along b and 56% along c, a contrast of 5 points by the unrounded values.", "The absorption of a small sphere of it in water has no strong, clear peak between 0.5 and 5 eV, but rises to 68 μm² per μm³ by 5 eV. The sphere's plasmon needs ε₁ near −3.5 and a small ε₂.", "From 4.95 eV to 5.75 eV, ε₁ is negative for one polarisation and positive for another, and that is the widest of several such stretches. But to count as hyperbolic it has to be larger in size than ε₂ in both, and no such range is 0.05 eV wide. Within that stretch it comes nearest at 5.40 eV, where ε is 1.6 + 6.4i along a, −1.2 + 7.7i along b and −1.1 + 6.5i along c."]}, "run_times": {"this_property": ["r²SCAN single point with independent-particle optics (10 atoms, 288 k-points, 144-point k-mesh for the optics, 201 bands, k·p interpolation between the k-points): 5.4 min on 4 vCPUs (Intel Xeon)."]}}